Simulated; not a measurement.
{"formula": "Y5Co2Ag2", "space_group": "P-1", "property": "magnetic ground state among collinear orders", "method": {"name": "r²SCAN", "program": "dft", "known_error": "On metals of V to Ni other than oxides and halides in our tests, it told rightly whether a magnet has a net moment or is an antiferromagnet in 82 of 96, made strong magnets' net moments 14% too large on average, and gave moments to 13 of 22 that have no magnetic order. Its competing phases and elements may have used any of our builds. Put on one zero, their energies agreed within 0.13 meV per atom in nine of ten, but about one magnetic run in fifty ended in another state."}, "notes": ["The moments are spins alone, and a site's is that within a sphere whose radius is about 0.4 of its atom's shortest bond.", "A label such as Y6 counts that element's sites, in the structure's order.", "r²SCAN puts the magnetic metals Cr, Fe and Co too low in energy beside many of their compounds, so one that has been made can seem unstable, most of all where that element is among its competing phases.", "Plain r²SCAN's moments in the antiferromagnetic metals that we tested were about right where the measured ones are large, but 1 to 2 μB too high where those are about 2 μB or less. Plain r²SCAN also gives moments, small or large, to many metals that have no magnetic order."], "caution": "Some of these results are doubtful; see the notes after them.", "structure": {"cell": {"a": 7.193, "b": 7.318, "c": 8.632, "alpha": 89.84, "beta": 68.73, "gamma": 89.01}, "sites": [["Y", "1a", 0, 0, 0], ["Y", "1e", 0.5, 0.5, 0], ["Y", "2i", 0.0612, 0.682, 0.271], ["Y", "2i", 0.2157, 0.1861, 0.2463], ["Y", "2i", 0.2851, 0.6811, 0.7549], ["Y", "2i", 0.4357, 0.1793, 0.7302], ["Co", "2i", 0.1064, 0.3913, 0.9965], ["Co", "2i", 0.397, 0.8918, 0.998], ["Ag", "2i", 0.177, 0.9779, 0.5602], ["Ag", "2i", 0.3188, 0.4855, 0.439]], "relaxed_in": "r²SCAN", "starting_structure": "a calculated one from the Alexandria database"}, "values": {"magnetic_order": "antiferromagnetic", "kind_of_order_is_decided_in_this_method": true, "net_moment_μB_per_formula_unit": 0.0, "site_moments_μB": {"Y6": [0.16, -0.16], "Y3": [0.03, -0.03], "Y4": [0.14, -0.14], "Co2": [1.28, -1.28], "Co1": [1.26, -1.26]}, "list_of_orders": [{"order": "the ground state's order (spins opposed in none of the Co–Co pairs at 2.17 Å, half at 4.13 Å and half at 8.39 Å)", "energy_meV_per_magnetic_atom": -11.7}, {"order": "spins opposed in none of the Co–Co pairs at 2.17 Å, none at 4.13 Å and all at 8.39 Å", "energy_meV_per_magnetic_atom": -7.1}, {"order": "parallel spins on Co", "energy_meV_per_magnetic_atom": 0}, {"order": "spins opposed in none of the Co–Co pairs at 2.17 Å, all at 4.13 Å and none at 8.39 Å", "energy_meV_per_magnetic_atom": 24}, {"order": "spins opposed in all of the Co–Co pairs at 2.17 Å, none at 4.13 Å and all at 8.39 Å (0.3 μB on Co)", "energy_meV_per_magnetic_atom": 60}]}, "ground_state": {"method": "r²SCAN", "program": "dft", "energy_above_hull_meV_per_atom": 62}, "notes_on_the_results": {"notes": ["By their coarse meshes of k-points, the list's energies can be several meV off.", "The crystal's relaxation began in space group Cmce with 18 atoms in the primitive cell, and didn't keep that symmetry.", "Spins are parallel out to 4.11 Å, and opposed in half of the Co1–Co2 pairs at 4.19 Å and in all at 4.25 Å. The spins form alternating (1 −1 0) layers, 1.1 to 2.8 Å apart.", "This is the lowest state found from 12 collinear starts. The list's distances and energies, per Co, are from rougher runs with fewer k-points, on the structure to which parallel spins first relaxed. With the two compared states relaxed and with the full k-points, this state lies 15.8 meV per Co below the state whose large Co spins are parallel. The list leaves out further states, from +25 up.", "Parallel spins gain 12.9 meV per Co by a distortion that changes the crystal's symmetry, to which an opposed order led, and the comparison allows for that."]}}